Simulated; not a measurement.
{"formula": "Bi3Te4O10Cl5", "space_group": "C2/m", "property": "lattice thermal conductivity", "of": {"temperature_K": 300}, "method": {"name": "harmonic phonons by finite displacements in r²SCAN+rVV10", "program": "Our DFT code for the forces and phonopy 4.13 for the interpolation, with our own scripts for the force constants and sums", "known_error": "In our tests of r²SCAN, 11 of 136 crystals with a measured structure had an imaginary mode, and in 7 crystals whose lowest mode was at 20i to 73i cm⁻¹, VASP's lay within 9 cm⁻¹ of it."}, "notes": ["The vibrations are calculated without spin–orbit coupling, which can shift them with such heavy atoms.", "The remaining notes are on the crystal's structure and ground state.", "Without spin–orbit coupling, the gap in r²SCAN+rVV10 of a compound of Pb, Bi or Po can be far wider than the real one, as it is in PbTe and Bi₂Te₃.", "With spin–orbit coupling a gap in r²SCAN+rVV10 is usually too narrow, so it needn't be nearer the real one than the gap without."], "values": {"conductivity_W_per_m_K": null}, "structure": {"cell": {"a": 15.31, "b": 4.046, "c": 13.225, "beta": 97.77}, "sites": [["Bi", "2a", 0, 0, 0], ["Bi", "4i", 0.2152, 0, 0.8071], ["Te", "4i", 0.1613, 0, 0.5046], ["Te", "4i", 0.4753, 0, 0.2307], ["Cl", "2d", 0, 0.5, 0.5], ["Cl", "4i", 0.1569, 0, 0.2748], ["Cl", "4i", 0.176, 0, 0.0248], ["O", "4i", 0.0569, 0, 0.8021], ["O", "4i", 0.1644, 0, 0.6435], ["O", "4i", 0.2922, 0, 0.5001], ["O", "4i", 0.3492, 0, 0.1994], ["O", "4i", 0.49, 0, 0.8996]], "relaxed_in": "r²SCAN+rVV10", "starting_structure": "a measured one from the Crystallography Open Database"}, "ground_state": {"method": "r²SCAN+rVV10", "program": "our DFT code", "energy_above_hull_meV_per_atom": 10, "magnetic_order": "none"}, "notes_on_the_results": {"notes": ["No conductivity was calculated, since the Boltzmann equation needs every phonon to be real.", "There are imaginary modes at 6 of the 6 wavevectors that were calculated. The lowest calculated mode is 52i cm⁻¹ at Γ. It has 59% of its kinetic energy on Cl, 24% on O and 17% on Te, and moves the atoms mostly along b. Cl moves furthest. So the crystal would distort at 0 K, unless zero-point motion prevents it. Heat can make such a structure stable, which harmonic phonons can't show."]}, "run_times": {"this_property": ["Our DFT code, r²SCAN+rVV10 single point, 188 runs: from 12 s (22 atoms, 56 k-points) to 81 s (44 atoms, 28 k-points) on 16 vCPUs (AMD EPYC), summing to 2.0 h.", "Our DFT code, r²SCAN DFPT permittivity and Born charges with their ground state (22 atoms, 24 k-points, further k-points of its own for the field's response): 44 s on 16 vCPUs (AMD EPYC).", "phonopy, phonon spectrum and thermal properties from given force constants (22 atoms): 13 s on 4 vCPUs (AMD EPYC).", "phonopy, phonon density of states from given force constants (22 atoms): 6 s on 4 vCPUs (AMD EPYC).", "Together these used 33 vCPU-hours."]}}